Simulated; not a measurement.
{"formula": "Li2CoGaF8", "space_group": "Cmmm", "property": "orbital make-up of the electronic states", "method": {"name": "r²SCAN+U (U = 2.3 eV on Co), with Löwdin's projections of the states", "program": "our DFT code", "known_error": "In our tests on eleven compounds of Cr to Ni, VASP's U, which acts on other orbitals than our DFT code's, gave the d states 1 to 9 points more of the valence edge, in one made the lowest empty state another band's, and moved the d states' centre up by up to 0.4 eV and the anion's p down by up to 0.6 in the five where those were compared, while another choice of orbitals often changes a share by 10 to 60% of itself."}, "notes": ["Our DFT code projects the states on free atoms' orbitals, made orthogonal by Löwdin's method, and our own script averages over energy, so counts and shares are approximate.", "A shell's centre is the mean energy of the middle 80% of its filled states, over all its element's atoms, and its marks are the means around their 10% and 90% points. Its count includes its share of the bonds, so a formally empty shell has one too.", "What a shell has below the lowest energy that is counted, as in the 2s bands of N, O and F, is left out, so its count can be short.", "Energies are from the valence-band top, and states are counted down to −12 eV, or −17 for Ga 4s. A shell may have gaps between its marks, so its centre is a mean and needn't be a level. Weight in a distant band can pull a mark far out, and the centre too.", "The U lowers the filled states of the shell that it acts on and raises the empty ones, so these figures depend on its size.", "The shares of the highest filled and the lowest empty state are means over any states that are degenerate with them. Those within 0.3 eV can differ, since a flatter band nearby can outweigh that state.", "The rest of the states lies in shells that aren't named, such as most elements' outer s, or in no orbital, as between the atoms. Most metals' empty p shells aren't projected on, so their neighbours' counts and shares take in part of that weight.", "The remaining notes are on the crystal's structure and ground state.", "In our tests on five chlorides and bromides, the gap in r²SCAN with a U was up to 1.5 eV too narrow. We have tested no fluoride, whose gap may be several eV too narrow.", "r²SCAN+U can choose the wrong magnetic order, or give one to a crystal that really has none."], "caution": "The crystal's structure or ground state is in some doubt; see the notes after the results.", "structure": {"cell": {"a": 6.301, "b": 6.601, "c": 6.027}, "sites": [["Li", "4k", 0, 0, 0.2582], ["Co", "2b", 0.5, 0, 0], ["Ga", "2c", 0.5, 0, 0.5], ["F", "4g", 0.2108, 0, 0], ["F", "4h", 0.2086, 0, 0.5], ["F", "8n", 0, 0.3096, 0.2552]], "relaxed_in": "r²SCAN+U (U = 2.3 eV on Co)", "starting_structure": "a calculated one from the Alexandria database"}, "values": {"filled_shells": {"Co 3d": {"electrons_per_atom": 6.6, "centre_eV": -4.17, "lower_mark_eV": -6.2, "upper_mark_eV": -0.6}, "Ga 4s": {"electrons_per_atom": 0.4, "centre_eV": -5.24, "lower_mark_eV": -5.6, "upper_mark_eV": -3.8}, "Ga 4p": {"electrons_per_atom": 0.5, "centre_eV": -3.26, "lower_mark_eV": -4.4, "upper_mark_eV": -1.7}, "F 2p": {"electrons_per_atom": 5.7, "centre_eV": -1.94, "lower_mark_eV": -4.2, "upper_mark_eV": -0.6}}, "shares_within_0.3_eV_of_the_valence_band_top_percent": {"F 2p": 75, "Co 3d": 23, "the rest": 2}, "shares_within_0.3_eV_of_the_conduction_band_bottom_percent": {"Co 3d": 87, "F 2p": 13}, "shares_of_the_highest_filled_state_percent": {"F 2p": 77, "Co 3d": 22, "the rest": 2}, "shares_of_the_lowest_empty_state_percent": {"Co 3d": 87, "F 2p": 12}}, "ground_state": {"method": "r²SCAN+U", "program": "our DFT code", "energy_above_hull_meV_per_atom": 1, "magnetic_order": "antiferromagnetic"}, "notes_on_the_results": {"notes": ["The remaining notes are on the crystal's structure and ground state.", "The electrons with a U may settle in several states, and this is the lowest that a search found in this cell."]}, "run_times": {"this_property": ["Our DFT code, r²SCAN+U single point with density of states (24 atoms, 96 k-points, 768-point k-mesh for the density of states, spin-polarised): 28 s on 16 vCPUs (AMD EPYC)."]}}